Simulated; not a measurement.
{"formula": "AuTeI", "space_group": "P2_1/c", "property": "relaxed structure and ground state", "method": {"name": "r²SCAN-L", "program": "VASP 6.6.1", "in_general": "The crystal is relaxed with density functional theory in VASP, a plane-wave PAW code, using r²SCAN-L, a meta-GGA functional that takes the density's Laplacian in place of the orbitals' kinetic energy, with spin. DFT starts from a learned potential's guess (PET-MAD or PET-OMat) where that lies near the starting structure, and from the starting structure too where the guess goes far. A few collinear magnetic orders are tried wherever a moment survives, and the relaxation keeps the starting symmetry unless such an order lowers it. All this is at 0 K, for perfectly ordered crystals, without zero-point energy, spin–orbit coupling, a Hubbard U or long-range dispersion forces. VASP gives the energies, forces and stresses, and our own optimiser moves the atoms and the cell, with the stress corrected for the finite cutoff. With moments it converges badly in VASP at these settings. In our tests on 16 small magnets a tenth of its runs failed, and only four crystals had a result after four or more hours on 16 CPUs. Four elements that it doesn't take here converged in it to energies that seem too low by over 0.1 eV per atom, and a compound could do the same.", "caveats": ["Spin–orbit coupling, which is left out, may narrow this gap. In our tests on 207 iodides, pooled over methods from PBE and r²SCAN to hybrids and G₀W₀, it took 0.2 eV off the gap in the median, and up to 0.5.", "In our tests this functional took one or more elements, which it isn't run on, to energies that seem too low by over 0.1 eV per atom. A compound could do the same."]}, "structure": {"cell": {"a": 7.645, "b": 7.837, "c": 7.342, "beta": 105.81}, "sites": [["Au", "4e", 0.0365, 0.1339, 0.268], ["Te", "4e", 0.1643, 0.6388, 0.9864], ["I", "4e", 0.3151, 0.0822, 0.1099]], "relaxed_in": "r²SCAN-L", "starting_structure": "a measured one from the Crystallography Open Database", "before_relaxation": {"space_group": "P2_1/c", "cell": {"a": 7.313, "b": 7.624, "c": 7.255, "beta": 106.26}, "sites": [["Au", "4e", 0.0346, 0.1395, 0.263], ["Te", "4e", 0.172, 0.6301, 0.991], ["I", "4e", 0.3242, 0.0857, 0.1108]]}}, "values": {"volume_Å3_per_atom": 35.27, "density_g_per_cm3": 7.08, "formation_energy_eV_per_atom": -0.139, "band_gap_eV": 1.02, "least_direct_gap_eV": 1.08, "magnetic_order": "none"}, "measured": ["Measured at an unlisted temperature: a = 7.313 Å, b = 7.624 Å, c = 7.255 Å and β = 106.26° (Fenner and Mootz, Journal of Solid State Chemistry, 1978; COD 1510182). The relaxed volume is 9.0% larger. In the measured cell, the relaxed fractional coordinates put every atom within 0.09 Å of its measured place."], "notes_on_the_results": {"notes": ["Relaxed AuTeI: space group P2_1/c, 12 atoms in the primitive cell, 35.27 Å³ per atom, 7.08 g/cm³", "Neighbours: Au has 3 Te (1 at 2.67, 1 at 2.69 and 1 at 2.73 Å) and 2 I at 2.72 and 3.59 Å [AuTe₃I square, angles 78 to 100°; 1 more I at 3.71 Å]. Te has 3 Au (1 at 2.67, 1 at 2.69 and 1 at 2.73 Å). I has 2 Au at 2.72 and 3.59 Å (80° apart). The shortest Au–Au distance is 3.96 Å.", "The strongest bonds, judged by their lengths, form layers, and the shortest contact between those is I–I at 3.84 Å.", "DFT ends in this structure both from the starting structure and from a learned potential's guess.", "Formation energy: −0.139 eV per atom, from fcc Au (space group Fm-3m), trigonal Te (space group P3_121) and solid I₂ (space group Cmce).", "Magnetism: no moments survive from a start with parallel spins.", "Band gap (r²SCAN-L): 1.02 eV, indirect, from the zone-boundary point k = (0.5, 0, 0) to a point near k = (0, 0.38, 0). The least direct gap is 1.08 eV, at a point near k = (0, 0.39, 0.06). Spin–orbit coupling, which is left out, may narrow this gap. In our tests on 207 iodides, pooled over methods from PBE and r²SCAN to hybrids and G₀W₀, it took 0.2 eV off the gap in the median, and up to 0.5. Here k is in the reciprocal axes of the conventional cell."]}, "run_times": {"this_calculation": ["VASP, r²SCAN-L single point, 2 runs (12 atoms, 16 k-points, spin-polarised, light settings): 6.0 to 7.1 min each on 4 vCPUs.", "The learned potential PET-OMat, finite-difference Hessian to precondition DFT's relaxation, 3 runs (12 atoms): 10 to 11 s each on 4 vCPUs, summing to 32 s.", "VASP, r²SCAN-L relaxation, 3 runs (12 atoms): from 9.7 min (8 k-points, 6 steps) to 20 min (16 k-points, 7 steps) on 16 vCPUs (AMD EPYC), summing to 40 min.", "VASP, r²SCAN-L single point with band energies (12 atoms, 3×3×3 k-mesh, bands at 195 k-points): 11 min on 16 vCPUs (AMD EPYC).", "Together these used 14 vCPU-hours."]}}